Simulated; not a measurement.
{"formula": "Hf3Zr2In3", "space_group": "Pmmm", "property": "Bader charges", "method": {"name": "r²SCAN, with Bader's analysis of the density", "program": "our DFT code", "known_error": "In our tests on over 100 crystals, our DFT code's and VASP's mean charges of an element differed by 0.01 e in the median, and by about 0.3 e at most, in perchlorates, where our DFT code's match a calculation with all the electrons."}, "notes": ["Sites are numbered by element in the order of the structure's list, and are given only where an element's atoms differ by 0.05 e or more.", "A Bader charge is not an oxidation state: in a salt it's usually smaller, and in an alloy it also counts how the atoms share the space.", "Our own script averages the atoms' charges, and gives any maximum of the density on a bond between two like atoms of a non-metal or metalloid to those atoms.", "Electrons between the atoms, as in an electride, count as an atom's unless the density has a maximum there.", "The values leave out spin–orbit coupling."], "structure": {"cell": {"a": 4.382, "b": 4.383, "c": 9.098}, "sites": [["Hf", "1a", 0, 0, 0], ["Hf", "2r", 0, 0.5, 0.2475], ["Zr", "2s", 0.5, 0, 0.2503], ["In", "1c", 0, 0, 0.5], ["In", "1f", 0.5, 0.5, 0], ["In", "1h", 0.5, 0.5, 0.5]], "relaxed_in": "r²SCAN", "starting_structure": "a calculated one from the Alexandria database"}, "values": {"mean_charges_e": {"Hf": 0.49, "Zr": 0.74, "In": -0.98}, "charges_of_unlike_sites_e": {"Hf1": 0.44, "Hf2": 0.52, "In1": -0.81, "In2": -1.27, "In3": -0.87}, "mean_basin_volumes_Å3": {"Hf": 20.2, "Zr": 18.5, "In": 25.7}}, "ground_state": {"method": "r²SCAN", "program": "our DFT code", "energy_above_hull_meV_per_atom": 28, "magnetic_order": "none"}, "run_times": {"this_property": ["Our DFT code, r²SCAN single point with Bader charges (8 atoms, 512 k-points): 38 s on 4 vCPUs (AMD EPYC)."]}}